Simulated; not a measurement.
{"formula": "Ba2InSbO6", "space_group": "Fm-3m", "property": "Seebeck coefficient against doping and temperature", "of": {"carriers": "electrons"}, "method": {"name": "Boltzmann equation at a constant relaxation time, on HSE06's bands with spin–orbit coupling, as our own script fitted them to its levels and r²SCAN's", "program": "The DFT code and BoltzTraP2 26.3.1"}, "notes": ["BoltzTraP2 interpolated the bands from 74 k-points that symmetry leaves distinct, and misses further points near the edges by about 1 meV.", "Each mass is that of one parabolic band with as many electrons and the same conductivity or Seebeck coefficient.", "While one sign of carrier conducts, the coefficient depends on how the relaxation time changes with energy, and not on its length. The second set of values has scattering in proportion to the density of states, which in doped crystals missed measurements by more, nearly always falling short, and sometimes had the wrong sign.", "The highest power factor is sought among the dopings of 10¹⁷ to 10²¹ per cm³ that give the coefficient the carriers' own sign, and leave the Fermi level within 0.5 eV of the gap.", "Doping only moves the Fermi level in the static crystal's bands, which is crude at 10²¹ per cm³. Phonon drag and polarons are left out, and whether the crystal can be so doped or so heated isn't calculated.", "The remaining notes are on the crystal's structure and ground state.", "The gap of an oxide of Zn, Cd, In or tetravalent Sn in r²SCAN is often half the real one."], "caution": "Some of these results are doubtful; see the notes after them.", "structure": {"cell": {"a": 8.291}, "sites": [["Ba", "8c", 0.25, 0.25, 0.25], ["In", "4a", 0, 0, 0], ["Sb", "4b", 0.5, 0.5, 0.5], ["O", "24e", 0.26, 0, 0]], "relaxed_in": "r²SCAN", "starting_structure": "a calculated one from the Materials Cloud three-dimensional crystals database, as copied in the data set Massive Atomic Diversity"}, "values": {"net_doping_per_cm3": [1e+18, 1e+19, 1e+20, 1e+21], "seebeck_coefficient_microvolt_per_K": {"300 K": [-300, -125, -32, null], "600 K": [-389, -200, -63, null], "900 K": [-443, -250, -92, null]}, "seebeck_coefficient_with_scattering_by_density_of_states_microvolt_per_K": {"300 K": [-253, -91, -18, null], "600 K": [-341, -157, -37, null], "900 K": [-392, -202, -57, null]}, "conductivity_over_relaxation_time_1e18_per_ohm_m_s": {"300 K": [0.13, 1.2, 11, null], "600 K": [0.12, 1.2, 11, null], "900 K": [0.12, 1.2, 11, null]}, "fermi_level_above_the_conduction_band_bottom_eV": {"300 K": [-0.02, 0.07, 0.33, null], "600 K": [-0.1, 0.04, 0.33, null], "900 K": [-0.2, -0.01, 0.31, null]}, "conductivity_mass_in_electron_masses": {"300 K": [0.22, 0.23, 0.25, null], "600 K": [0.23, 0.23, 0.25, null], "900 K": [0.24, 0.24, 0.26, null]}, "seebeck_mass_in_electron_masses": {"300 K": [0.22, 0.22, 0.23, null], "600 K": [0.22, 0.22, 0.23, null], "900 K": [0.22, 0.23, 0.23, null]}, "highest_power_factor_over_relaxation_time_1e10_W_per_m_K2_s": {"300 K": 1.9, "600 K": 5.4, "900 K": 9.8}, "doping_at_that_power_factor_per_cm3": {"300 K": 9e+18, "600 K": 3e+19, "900 K": 5e+19}, "seebeck_coefficient_at_that_power_factor_microvolt_per_K": {"300 K": -133, "600 K": -135, "900 K": -134}, "gap_of_these_bands_eV": 2.62}, "ground_state": {"method": "r²SCAN", "program": "dft", "energy_above_hull_meV_per_atom": 0, "magnetic_order": "none"}, "notes_on_the_results": {"notes": ["The bands are r²SCAN's, corrected by a fit to HSE06's own levels at 52 k-points. Near the edges the fit misses a point that is left out of it by about 7 meV, on average.", "The bands have a gap of 2.62 eV, against a gap of 1.66 eV in r²SCAN with spin–orbit coupling.", "Within 0.3 eV of their bottom, the conduction bands have minima at Γ (one valley).", "A null Seebeck coefficient at one doping is where the Fermi level would lie over 0.5 eV beyond the gap, which wasn't calculated."], "on_the_method": {"known_error": "In our only tests with gaps over 1 eV in r²SCAN, on three oxides and TiCoSb, whose gaps reach 2.2 eV, it fell short of all 14 measured coefficients, typically by a third."}}, "run_times": {"this_property": ["r²SCAN+SOC single point with band energies, 4 runs (10 atoms, 4×4×4 k-mesh): from 10 s (bands at 4 k-points) to 16 s (bands at 20 k-points) on 4 vCPUs (AMD EPYC), summing to 49 s.", "r²SCAN+SOC single point with band energies (10 atoms, 4×4×4 k-mesh, bands at 64 k-points): 11 s on 16 vCPUs (AMD EPYC).", "Gaussian-process model of a hybrid's correction to the bands, 3 runs: 1 to 2 s each on 4 vCPUs (Intel Xeon), summing to 5 s.", "HSE06+SOC single point with band energies, 2 runs (10 atoms, 3×3×3 k-mesh, light settings): 64 s (bands at 20 k-points) and 86 s (bands at 28 k-points) on 16 vCPUs (AMD EPYC).", "BoltzTraP2, band interpolation and Boltzmann transport (10 atoms, 12 bands, 74 irreducible k-points): 7 s on 4 vCPUs (Intel Xeon).", "BoltzTraP2, band interpolation and search for valleys (10 atoms, 12 bands, 74 irreducible k-points): 4 s on 4 vCPUs (Intel Xeon).", "Together these used 47 vCPU-minutes."]}}